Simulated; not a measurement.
{"formula": "VRhIrPt", "space_group": "Pmmm", "property": "Mössbauer parameters", "of": {"nucleus": "193Ir"}, "method": {"name": "r²SCAN", "program": "dft", "known_error": "These runs use the DFT code's usual PAW data, as the ground state did."}, "notes": ["The hyperfine field rests on the calculated magnetic order, leaves out its orbital and dipolar parts, which can be as large, and isn't given as a value. It has hardly been tested at this nucleus, and may be several times off.", "Spin–orbit coupling is left out, which can move the gradients at and beside Ir and Pt. In our tests it moved some heavy elements' by next to nothing, and Bi's in Bi₂Se₃ by over half.", "The gradients are those of the magnetic state, whose order, uneven filling of the orbitals or slight distortion can give a site a gradient or an asymmetry that the structure's symmetry forbids.", "The remaining notes are on the crystal's structure and ground state.", "r²SCAN can give a metal moments that are too large, or that the real one lacks, and can choose the wrong order."], "caution": "The crystal's structure or ground state is in some doubt; see the notes after the results.", "structure": {"cell": {"a": 3.77, "b": 3.82, "c": 3.881}, "sites": [["V", "1a", 0, 0, 0], ["Rh", "1d", 0.5, 0, 0.5], ["Ir", "1f", 0.5, 0.5, 0], ["Pt", "1g", 0, 0.5, 0.5]], "relaxed_in": "r²SCAN", "starting_structure": "a calculated one from the Alexandria database"}, "values": {"sites": {"Ir": {"isomer_shift_mm_per_s": 0.63, "quadrupole_splitting_mm_per_s": -0.87, "Vzz_1e21_V_per_m2": -5.62, "asymmetry": 0.23, "Vzz_axis": "along c", "contact_hyperfine_field_T": null}}}, "ground_state": {"method": "r²SCAN", "program": "dft", "energy_above_hull_meV_per_atom": 24, "magnetic_order": "ferromagnetic", "kind_of_order_is_decided_in_this_method": false}, "notes_on_the_results": {"notes": ["The parameters are for atoms at rest. Velocities are for the γ ray of 73 keV. The splitting has the sign of eQVzz, for the ground level's tabulated quadrupole moment Q of +751 mb (Stone, IAEA, INDC(NDS)-0833, 2021).", "At Ir the calculation gives a contact hyperfine field of −27.4 T, counted as positive along the crystal's net spin moment.", "By Löwdin's projections in the DFT code, Ir's d orbitals hold 7.93 electrons, and dxy + dx²−y² − (dxz + dyz)/2 − dz² is +0.04, with z along the axis of Vzz. These counts move charge from anions to cations, so they compare only between sites with like neighbours, and to about 0.03 electron. A positive imbalance makes Vzz more positive, but uneven p orbitals, which aren't counted, often outweigh it.", "The isomer shift is against Ir metal, from the density at the nucleus by a straight line that is fitted to the measured shifts of 7 sites. So few sites make the known error itself unsure, and five of them are complex ions, which we calculated in salts of our own choice.", "The remaining notes are on the crystal's structure and ground state.", "The magnetic order is undecided, since the lowest states are too close to rank with confidence."]}, "run_times": {"this_property": ["r²SCAN single point with electric field gradients (4 atoms, 17,640 k-points, spin-polarised): 80 s on 16 vCPUs (Intel Xeon).", "r²SCAN single point with electric field gradients on a coarser k-mesh as a check (4 atoms, 6,750 k-points, spin-polarised): 69 s on 16 vCPUs (Intel Xeon).", "r²SCAN single point (4 atoms, 4,050 k-points, spin-polarised): 49 s on 16 vCPUs (AMD EPYC).", "Together these used 53 vCPU-minutes."]}}